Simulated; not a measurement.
{"formula": "Zr3CBi", "space_group": "Cmcm", "property": "electric field gradients and quadrupole couplings", "method": {"name": "r²SCAN", "program": "dft", "known_error": "In our tests on 74 crystals, 83 quadrupole couplings of various elements lay typically 10% from the measured ones, and within 25% four times in five, though small ones can be far off."}, "notes": ["The gradients are for atoms at rest. Vzz is the tensor's principal value of largest size. A coupling is the size of eQVzz/h, for the isotope's tabulated quadrupole moment Q (Stone, IAEA, INDC(NDS)-0833, 2021, and for Bi arXiv:2503.19488). A site's number counts its element's sites in the structure's order. The gradients are calculated with harder PAW data than usual, which can change the gradients at elements other than Bi by about a tenth.", "Spin–orbit coupling is left out, which can move the gradients at and beside Bi. In our tests it moved some heavy elements' by next to nothing, and Bi's in Bi₂Se₃ by over half."], "caution": "Some of these results are doubtful; see the notes after them.", "structure": {"cell": {"a": 3.588, "b": 12.021, "c": 9.047}, "sites": [["Zr", "4c", 0, 0.0451, 0.25], ["Zr", "8f", 0, 0.3803, 0.0463], ["C", "4a", 0, 0, 0], ["Bi", "4c", 0, 0.7464, 0.25]], "relaxed_in": "r²SCAN", "starting_structure": "a calculated one from the Open Quantum Materials Database"}, "values": {"sites": {"Zr1": {"Vzz_1e21_V_per_m2": 16.3, "asymmetry": 0.98, "isotope": "91Zr", "quadrupole_coupling_size_MHz": 69.4, "highest_NQR_line_MHz": 18.4}, "Zr2": {"Vzz_1e21_V_per_m2": 5.33, "asymmetry": 0.45, "isotope": "91Zr", "quadrupole_coupling_size_MHz": 22.7, "highest_NQR_line_MHz": 6.56}, "C": {"Vzz_1e21_V_per_m2": -0.21, "asymmetry": 0.92}, "Bi": {"Vzz_1e21_V_per_m2": -9.78, "asymmetry": 0.52, "Vzz_axis": "along c", "isotope": "209Bi", "quadrupole_coupling_size_MHz": 99.8, "highest_NQR_line_MHz": 16.3}}}, "ground_state": {"method": "r²SCAN", "program": "dft", "energy_above_hull_meV_per_atom": 0, "magnetic_order": "none"}, "notes_on_the_results": {"notes": ["By Löwdin's projections, Bi's p orbital along the axis of Vzz holds 1.30 electrons, and the two across it 1.21 each on average. These counts move charge from anions to cations, so they compare only between sites with like neighbours, and to about 0.03 electron. In our tests an imbalance of under 0.2 electron followed the gradient poorly.", "At Zr1, Zr2 and C, a coarser mesh of k-points may change the gradient by up to a quarter, or by 0.04 × 10²¹ V/m² where it is small.", "Where the asymmetry is near 1, Vzz's sign and axis say little."]}, "run_times": {"this_property": ["r²SCAN single point with electric field gradients, 2 runs (10 atoms, 800 eV cutoff): 28 s (960 k-points) and 52 s (2,100 k-points) on 16 vCPUs (AMD EPYC).", "r²SCAN single point (10 atoms, 432 k-points): 31 s on 4 vCPUs (AMD EPYC).", "Together these used 23 vCPU-minutes."]}}